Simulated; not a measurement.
{"formula": "ZrTiRh2Bi2", "space_group": "Pm", "property": "refractive index and optical absorption", "method": {"name": "r²SCAN by independent particles, moved to HSE06's gap, without excitons, local fields, phonons or spin–orbit coupling", "program": "dft", "known_error": "In our tests on 54 crystals with direct gaps over 1.2 eV, it missed the refractive index measured below the gap by 3% on average, while Abbe numbers were about a quarter too high, and absorption near the edge was often only half the measured."}, "notes": ["If p, d or f levels of Bi form a band edge, spin–orbit coupling mixes them, which can brighten a weak or forbidden transition, though not one that parity forbids.", "The onsets share the error of HSE06's gap. In our tests on 13 compounds of Ru, Rh or Os without moments, to which it gave under 2.3 eV, HSE06's gap was always wider than the measured one, by 0.35 eV on average."], "caution": "Some of these results are doubtful; see the notes after them.", "structure": {"cell": {"a": 8.937, "b": 4.473, "c": 13.409, "beta": 109.48}, "sites": [["Zr", "1a", 0, 0, 0], ["Zr", "1a", 0.248, 0, 0.4991], ["Zr", "1a", 0.4988, 0, 0.0003], ["Zr", "1b", 0.6241, 0.5, 0.749], ["Ti", "1a", 0.7486, 0, 0.4967], ["Ti", "1b", 0.1221, 0.5, 0.7465], ["Ti", "1b", 0.3751, 0.5, 0.25], ["Ti", "1b", 0.8736, 0.5, 0.2503], ["Rh", "1a", 0.1832, 0, 0.8708], ["Rh", "1a", 0.4398, 0, 0.3733], ["Rh", "1a", 0.6879, 0, 0.8745], ["Rh", "1a", 0.9315, 0, 0.3721], ["Rh", "1b", 0.0659, 0.5, 0.1294], ["Rh", "1b", 0.3064, 0.5, 0.6245], ["Rh", "1b", 0.5619, 0.5, 0.1287], ["Rh", "1b", 0.8135, 0.5, 0.6206], ["Bi", "1a", 0.1255, 0, 0.2514], ["Bi", "1a", 0.3707, 0, 0.7493], ["Bi", "1a", 0.624, 0, 0.2507], ["Bi", "1a", 0.8749, 0, 0.7445], ["Bi", "1b", 0.2484, 0.5, 0.9987], ["Bi", "1b", 0.5013, 0.5, 0.4972], ["Bi", "1b", 0.7515, 0.5, 0.0038], ["Bi", "1b", 0.9939, 0.5, 0.4959]], "relaxed_in": "r²SCAN", "starting_structure": "a calculated one from the Open Quantum Materials Database"}, "values": {"refractive_index_at_long_wavelengths": 4.22, "electronic_permittivity": 17.8, "refractive_index_at_589_nm": 6.24, "refractive_index_at_589_nm_by_polarisation": {"at 30° from a": 6.22, "along b": 6.25, "at 50° from c": 6.26}, "birefringence_at_long_wavelengths": 0.009, "birefringence_at_589_nm": 0.041, "abbe_number": null, "onset_of_direct_absorption_at_1_per_μm_eV": 1.72, "onset_above_band_gap_eV": 0.43, "onset_of_direct_absorption_at_10_per_μm_eV": 1.86, "direct_absorption_at_589_nm_per_μm": 24, "efficiency_of_an_ideal_solar_cell_0.5_μm_thick_by_direct_absorption_percent": 21.2}, "ground_state": {"method": "r²SCAN", "program": "dft", "energy_above_hull_meV_per_atom": 10, "magnetic_order": "none"}, "notes_on_the_results": {"notes": ["Every transition is moved up by 0.23 eV, which makes the least direct gap 1.30 eV, as in HSE06. That is also its band gap, to within 0.02 eV.", "The transition across r²SCAN's least direct gap, at Γ, is forbidden or nearly so: its Kane energy 2|p|²/m is under 0.01 eV. The first transition at that point whose mean Kane energy is 1 eV or more lies 0.54 eV higher.", "Direct absorption that is under 1 per μm, but can still matter in a thick piece, begins at the least direct gap of 1.30 eV.", "The polarisations' onsets lie close together: their spread, from where one reaches 1 per μm to where all do, is 0.02 eV.", "Up to 8 eV, the mean ε₂, smoothed by 0.1 eV, has peaks of 35 at 2.5 eV, 21 at 4.1 eV and 6.4 at 7.4 eV.", "Light of 589 nm lies above the direct gap, so the index there is the real part of a complex one, which we haven't tested and which can change fast with the wavelength. The mean index doesn't rise from 656 nm to 486, where it is 5.82 and 5.18, so it has no Abbe number.", "Sunlight (AM1.5G) offers 36.1 mA/cm² above the band gap of 1.29 eV, of which a film 500 nm thick on a mirror, with no reflection at its front, absorbs 23.4. With only the radiative loss of a perfect absorber with that gap, a film's efficiency would be 21.2%.", "Spin–orbit coupling, which is left out, narrows the least direct gap by 0.06 eV, and may move the onsets by as much.", "The remaining notes are on the crystal's structure and ground state.", "Spin–orbit coupling narrows the gap in r²SCAN little, if at all. In our tests on such compounds of Pb, Bi or Po, that gap was typically 20 to 30% narrower than HSE06's, which may itself be too wide."]}, "run_times": {"this_property": ["HSE06 single point with band energies (24 atoms, 30 k-points, bands at 6 k-points): 40 s on 32 vCPUs (AMD EPYC).", "r²SCAN single point with independent-particle optics (24 atoms, 48 k-points, 24-point k-mesh for the optics, 352 bands, k·p interpolation between the k-points): 1.8 min on 16 vCPUs (AMD EPYC).", "r²SCAN single point with independent-particle optics (24 atoms, 48 k-points, 1 k-point for the optics, 114 empty bands): 72 s on 16 vCPUs (AMD EPYC).", "Together these used 70 vCPU-minutes."]}}